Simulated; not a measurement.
{"formula": "YI3", "space_group": "R-3", "property": "infrared spectrum", "method": {"name": "r²SCAN+rVV10, from the harmonic vibrations at Γ and the Born charges, with the response to a field in r²SCAN", "program": "dft", "known_error": "In our tests of r²SCAN on 200 measured infrared and Raman lines of 41 crystals, half of the frequencies were within 1.6% and nine in ten within 7%, soft ones worst, but no intensity was compared with a measurement."}, "notes": ["By symmetry, the optical modes are 4Ag + 4Eg, seen in Raman spectra alone; and 3Au + 3Eu, seen in infrared spectra alone.", "Only a few kinds of bond are examined in naming a mode's motion, so it may also stretch others.", "The lines are at their harmonic, transverse frequencies. Stability away from Γ wasn't calculated. Intensities are areas, averaged over directions and for a mole of the formula as it's written. A relative one has the largest as 100, and is null where symmetry forbids the line. Brackets give the direction of the field that is absorbed. Only the main shares of the kinetic energy are given.", "The values leave out spin–orbit coupling.", "The remaining notes are on the crystal's structure and ground state.", "The gap of a halide in r²SCAN+rVV10 is typically 25 to 35% too narrow, by our tests.", "With spin–orbit coupling a gap in r²SCAN+rVV10 is usually too narrow, so it needn't be nearer the real one than the gap without."], "structure": {"cell": {"a": 7.493, "c": 20.812}, "sites": [["Y", "6c", 0, 0, 0.1663], ["I", "18f", 0.0009, 0.3423, 0.4158]], "relaxed_in": "r²SCAN+rVV10", "starting_structure": "a measured one from the Crystallography Open Database"}, "values": {"infrared_active_lines": 6, "strongest_line_cm-1": 148, "its_intensity_km_per_mol": 381, "total_intensity_km_per_mol": 505, "highest_polar_longitudinal_frequency_cm-1": 209, "lines": [{"frequency_cm-1": 38, "symmetry": "Eg", "relative_intensity": null, "raman_active": true, "kinetic_energy": "I 100%"}, {"frequency_cm-1": 46, "symmetry": "Au (∥ c)", "relative_intensity": 0, "raman_active": false, "kinetic_energy": "I 95%"}, {"frequency_cm-1": 52, "symmetry": "Ag", "relative_intensity": null, "raman_active": true, "kinetic_energy": "I 67%, Y 33%"}, {"frequency_cm-1": 55, "symmetry": "Ag", "relative_intensity": null, "raman_active": true, "kinetic_energy": "I 95%"}, {"frequency_cm-1": 59, "symmetry": "Eu (⊥ c)", "relative_intensity": 4, "raman_active": false, "kinetic_energy": "I 90%"}, {"frequency_cm-1": 76, "symmetry": "Eg", "relative_intensity": null, "raman_active": true, "kinetic_energy": "I 78%, Y 22%"}, {"frequency_cm-1": 93, "symmetry": "Eg", "relative_intensity": null, "raman_active": true, "kinetic_energy": "I 99%"}, {"frequency_cm-1": 99, "symmetry": "Eu (⊥ c)", "relative_intensity": 7, "raman_active": false, "kinetic_energy": "I 98%"}, {"frequency_cm-1": 117, "symmetry": "Au (∥ c)", "relative_intensity": 0, "raman_active": false, "kinetic_energy": "I 100%"}, {"frequency_cm-1": 117, "symmetry": "Ag", "relative_intensity": null, "raman_active": true, "kinetic_energy": "I 100%"}, {"frequency_cm-1": 139, "symmetry": "Ag", "relative_intensity": null, "raman_active": true, "kinetic_energy": "Y 62%, I 38%", "motion": "stretches Y–I"}, {"frequency_cm-1": 148, "symmetry": "Eu (⊥ c)", "relative_intensity": 100, "raman_active": false, "kinetic_energy": "Y 69%, I 31%", "motion": "stretches Y–I"}, {"frequency_cm-1": 174, "symmetry": "Eg", "relative_intensity": null, "raman_active": true, "kinetic_energy": "Y 77%, I 23%", "motion": "stretches Y–I"}, {"frequency_cm-1": 192, "symmetry": "Au (∥ c)", "relative_intensity": 22, "raman_active": false, "kinetic_energy": "Y 76%, I 24%", "motion": "stretches Y–I"}]}, "ground_state": {"method": "r²SCAN+rVV10", "program": "dft", "energy_above_hull_meV_per_atom": 0, "magnetic_order": "none"}, "notes_on_the_results": {"notes": ["The Born charges, as means over directions and each element's atoms, are 3.39 for Y and −1.13 for I. A line's dipole needn't follow from the mean Born charges, since their principal values run from 2.47 to 3.85 for Y and from −1.87 to −0.41 for I."]}, "run_times": {"this_property": ["r²SCAN+rVV10 finite-difference Γ-point phonons with their ground state (8 atoms, 3×3×3 k-mesh): 38 s on 16 vCPUs (Intel Xeon).", "r²SCAN DFPT permittivity and Born charges with their ground state (8 atoms, 3×3×3 k-mesh, further k-points of its own for the field's response): 13 s on 16 vCPUs (AMD EPYC).", "Together these used 14 vCPU-minutes."]}}